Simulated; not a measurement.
{"formula": "Ca6ScS8", "space_group": "Fm-3m", "property": "plasma frequency and Fermi velocity", "method": {"name": "r²SCAN", "program": "The DFT code and BoltzTraP2 26.3.1", "known_error": "In our tests on 28 metals, its plasma frequencies missed the measured ones by 13% in the median and were mostly too high, most of all in the magnets Fe and FeSn, at 1.7 and 2.6 times the measured."}, "notes": ["BoltzTraP2 interpolated the bands from 35 irreducible k-points. The sums over the Fermi surface are at 300 K, without spin–orbit coupling. The plasma frequency is Drude's, unscreened. All electrons are taken to have one mean free path λ, which isn't calculated. Correlations that make electrons heavier are left out."], "structure": {"cell": {"a": 11.292}, "sites": [["Ca", "24d", 0, 0.25, 0.25], ["Sc", "4a", 0, 0, 0], ["S", "8c", 0.25, 0.25, 0.25], ["S", "24e", 0.2314, 0, 0]], "relaxed_in": "r²SCAN", "starting_structure": "a calculated one from the Alexandria database"}, "values": {"plasma_frequency_eV": 1.43, "rms_fermi_velocity_1e5_m_per_s": 1.89, "resistivity_times_mean_free_path_1e-16_ohm_m2": 47.8}, "ground_state": {"method": "r²SCAN", "program": "dft", "energy_above_hull_meV_per_atom": 91, "magnetic_order": "none"}, "notes_on_the_results": {"notes": ["On their own k-mesh, these sums have 0.53 states per eV and atom at the Fermi level.", "The remaining notes are on the crystal's structure and ground state.", "The ground state's Fermi level lies about 0.2 eV below a gap of about 2.8 eV, with 1 hole between them for every 15 atoms."]}, "run_times": {"this_property": ["r²SCAN single point with band energies (15 atoms, 5×5×5 k-mesh, bands at 16 k-points): 16 s on 4 vCPUs (Intel Xeon).", "r²SCAN single point with band energies, 2 runs (15 atoms, 5×5×5 k-mesh): 5 s (bands at 35 k-points) and 12 s (bands at 320 k-points) on 16 vCPUs (AMD EPYC).", "BoltzTraP2, band interpolation and Boltzmann transport, 2 runs (15 atoms, 4 bands): 3 s (16 irreducible k-points) and 3 s (35 irreducible k-points) on 4 vCPUs (AMD EPYC).", "Together these used 6.0 vCPU-minutes."]}}